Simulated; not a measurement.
{"formula": "CuP2", "space_group": "P2_1/c", "property": "relaxed structure and ground state", "method": {"name": "r²SCAN+D4", "program": "dft", "in_general": "The crystal is relaxed with density functional theory in a plane-wave PAW code, using r²SCAN+D4, with spin. That is r²SCAN, a meta-GGA functional, with the D4 correction for dispersion forces. DFT starts from a learned potential's guess (PET-MAD or PET-OMat) where that lies near the starting structure, and from the starting structure too where the guess goes far. A few collinear magnetic orders are tried wherever a moment survives, and the relaxation keeps the starting symmetry unless such an order lowers it. All this is at 0 K, for perfectly ordered crystals, without zero-point energy, spin–orbit coupling or a Hubbard U. D4 adds an attraction between pairs of atoms, whose strength goes by their elements, their numbers of neighbours and their estimated charges, and a term for triples. For many elements the pairs' strength can change abruptly with the number of neighbours, which put steps of up to 40 meV per atom in the energies of their measured crystals as we scaled the cells. Such steps turned up with Be, Na, Mg, K, Ca, Cr, Mn, Fe, Co, Ni, Rb, Sr, Tc, Ru, Pd, In, Sn, Cs, Ba, Eu, Re, Os, Tl and Pb, though seldom with some of them. Smaller ones, of up to about 7 meV per atom, also turned up with some of the other elements, most often Mo and W."}, "structure": {"cell": {"a": 5.747, "b": 4.769, "c": 7.47, "beta": 112.64}, "sites": [["Cu", "4e", 0.145, 0.039, 0.4189], ["P", "4e", 0.2444, 0.7206, 0.6987], ["P", "4e", 0.4067, 0.117, 0.0802]], "relaxed_in": "r²SCAN+D4", "starting_structure": "a measured one from the Crystallography Open Database", "before_relaxation": {"space_group": "P2_1/c", "cell": {"a": 5.802, "b": 4.807, "c": 7.525, "beta": 112.68}, "sites": [["Cu", "4e", 0.1435, 0.0395, 0.4158], ["P", "4e", 0.2493, 0.7212, 0.6989], ["P", "4e", 0.4066, 0.1147, 0.0805]]}}, "values": {"volume_Å3_per_atom": 15.75, "density_g_per_cm3": 4.41, "formation_energy_eV_per_atom": -0.175, "band_gap_eV": 0.99, "least_direct_gap_eV": 1.01, "magnetic_order": "none"}, "measured": ["Measured at an unlisted temperature: a = 5.802 Å, b = 4.807 Å, c = 7.525 Å and β = 112.68° (Acta Chemica Scandinavica 19, 229, 1965; COD 1541349). The relaxed volume is 2.4% smaller. In the measured cell, the relaxed fractional coordinates put every atom within 0.03 Å of its measured place."], "notes_on_the_results": {"notes": ["Relaxed CuP₂: space group P2_1/c, 12 atoms in the primitive cell, 15.75 Å³ per atom, 4.41 g/cm³", "Neighbours: Cu has 4 P at 2.24 to 2.47 Å and 1 Cu at 2.44 Å [CuP₄, with angles of 96 to 119°; 1 more P at 3.27 Å]. P1 has 2 P at 2.19 and 2.21 Å and 3 Cu (1 at 2.30, 1 at 2.36 and 1 at 2.47 Å). P2 has 3 P (1 at 2.19, 1 at 2.20 and 1 at 2.21 Å) and 1 Cu at 2.24 Å.", "Formation energy: −0.175 eV per atom, from fcc Cu (space group Fm-3m) and black P (space group Cmce; measured enthalpies start from red P or else from white P, which lies higher).", "Magnetism: no moments survive from a start with parallel spins.", "Band gap (r²SCAN+D4): 0.99 eV, indirect, from a point near k = (0.03, 0.34, −0.01) to a point near k = (0.04, 0, −0.19). The least direct gap is 1.01 eV, at a point near k = (0, 0, 0.19). Here k is in the reciprocal axes of the conventional cell."]}, "run_times": {"this_calculation": ["r²SCAN+D4 single point, 2 runs (12 atoms): 11 s (48 k-points, spin-polarised) and 16 s (216 k-points) on 4 vCPUs (AMD EPYC).", "r²SCAN+D4 relaxation (12 atoms, 48 k-points, 6 steps): 11 s on 4 vCPUs (AMD EPYC).", "r²SCAN+D4 single point with band energies (12 atoms, 48 k-points, bands at 122 k-points): 15 s on 16 vCPUs (Intel Xeon).", "r²SCAN+D4 single point with band energies, 4 runs (12 atoms, 48 k-points): from 7 s (bands at 11 k-points) to 13 s (bands at 55 k-points) on 4 vCPUs (AMD EPYC), summing to 39 s.", "Together these used 9.1 vCPU-minutes."]}}